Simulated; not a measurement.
{"material": "amorphous N₃₈H₃₂Si₃₀ at 2.522 g/cm³", "nominal_atomic_percent": {"H": 32.0, "N": 38.0, "Si": 30.0}, "how_its_cells_were_made": "Learned potentials (NEPs) cooled 6 melts of about 130 atoms (starting temperature 4000 K) at 8.8 to 35 K/ps, at the stated density. Of several coolings of each, the amorphous one of lowest energy was annealed by the learned potential PET-MAD. The amorphous ones were 1 from NEP89 and 5 from the NEP fitted to PBEsol. VASP, in r²SCAN+rVV10 without spin, then relaxed each glass's atoms at 0 K. Springs hindered gas molecules from forming while it was hot. The density is an input. So fast a quench leaves far more dangling bonds than a real film has, and the composition may really crystallise or unmix.", "cell": "Number 5 of 6. One cell's values scatter about the glass's.", "atoms_in_the_cell": {"H": 41, "N": 49, "Si": 39}, "structure": {"method": "A learned potential's quench, last relaxed in r²SCAN+rVV10 by our DFT code.", "cubic_cell_side_angstrom": 10.627, "positions_angstrom": {"H": [[7.57, 1.7, 3.76], [0.7, 0.45, 0.93], [6.53, 1.11, 1.01], [8.28, 6.11, 6.54], [1.31, 0.24, 5.7], [6.8, 10.23, 6.28], [4.96, 8.16, 6.05], [7.48, 9.1, 7.65], [7.18, 7.99, 0.83], [2.75, 9.48, 10.29], [4.36, 6.8, 3.83], [5.65, 9.0, 1.52], [10.19, 5.54, 5.41], [8.34, 4.2, 0.94], [0.07, 10.29, 3.71], [6.7, 9.73, 10.51], [3.09, 3.92, 8.18], [2.27, 8.32, 1.77], [0.82, 2.77, 6.04], [6.65, 3.07, 1.32], [3.65, 9.63, 6.08], [5.51, 10.52, 7.28], [4.03, 8.64, 9.72], [5.44, 6.4, 0.07], [3.08, 6.83, 10.38], [6.66, 2.03, 6.5], [8.87, 10.6, 2.98], [6.04, 2.71, 4.85], [7.57, 9.31, 4.18], [0.98, 9.65, 2.37], [8.58, 4.6, 5.98], [9.93, 7.34, 4.14], [2.32, 9.19, 7.27], [1.1, 8.7, 4.93], [8.0, 6.37, 4.61], [6.04, 7.61, 4.23], [8.39, 8.39, 9.5], [9.45, 4.49, 3.49], [2.82, 10.09, 3.94], [7.22, 5.64, 0.97], [9.55, 9.2, 5.89]], "N": [[3.06, 6.12, 6.19], [3.58, 3.45, 7.42], [3.28, 1.51, 5.55], [9.96, 1.9, 1.68], [8.0, 0.17, 8.65], [1.6, 0.47, 0.43], [6.09, 4.95, 3.61], [2.81, 4.11, 4.77], [6.83, 1.0, 1.98], [0.42, 5.55, 5.95], [1.79, 6.54, 3.66], [9.24, 9.71, 0.71], [0.01, 2.12, 9.49], [1.7, 5.93, 8.53], [4.63, 7.0, 8.32], [3.28, 8.1, 1.9], [9.18, 4.27, 0.36], [3.2, 2.88, 0.48], [10.4, 2.11, 4.52], [5.36, 1.48, 9.73], [3.62, 5.09, 2.06], [4.04, 0.4, 1.76], [9.28, 1.93, 7.05], [1.94, 1.82, 2.99], [1.13, 2.73, 7.02], [0.11, 10.23, 8.54], [1.18, 5.39, 0.67], [10.29, 4.4, 2.91], [9.93, 7.32, 7.92], [6.21, 2.12, 7.4], [7.75, 1.33, 4.69], [8.2, 3.9, 5.36], [2.03, 8.36, 7.77], [0.69, 8.0, 10.22], [5.32, 0.06, 4.22], [7.43, 5.82, 8.93], [0.62, 8.7, 2.32], [5.53, 4.62, 6.33], [7.93, 2.85, 9.51], [7.12, 8.17, 7.5], [9.81, 4.52, 8.24], [5.84, 3.63, 1.11], [9.5, 6.83, 1.38], [2.71, 0.96, 8.52], [5.05, 9.92, 7.97], [4.54, 2.6, 3.22], [3.78, 9.51, 10.21], [9.51, 10.21, 6.01], [5.19, 4.24, 9.22]], "Si": [[2.68, 1.45, 1.41], [8.93, 2.34, 5.39], [3.76, 10.56, 4.97], [4.24, 0.27, 9.1], [7.77, 6.87, 1.56], [5.34, 3.54, 7.67], [6.88, 6.54, 3.66], [5.0, 4.13, 2.52], [2.64, 1.98, 7.09], [8.22, 6.91, 7.77], [8.7, 0.6, 1.65], [4.84, 3.04, 10.47], [3.84, 4.64, 6.05], [10.27, 8.35, 0.96], [6.52, 4.05, 5.01], [5.67, 5.91, 9.33], [0.18, 5.81, 7.65], [10.36, 2.88, 7.99], [2.92, 6.88, 7.71], [8.11, 9.73, 10.05], [9.39, 0.28, 7.59], [0.35, 2.73, 2.83], [9.28, 2.24, 0.08], [3.06, 2.52, 4.12], [8.45, 4.46, 9.34], [3.32, 6.63, 2.82], [1.66, 6.54, 10.17], [6.94, 10.46, 4.85], [1.86, 5.56, 5.04], [6.98, 1.59, 8.86], [0.46, 8.52, 8.57], [5.42, 8.29, 7.44], [1.12, 0.8, 9.41], [0.07, 0.41, 4.93], [10.26, 5.25, 1.4], [0.65, 7.84, 3.81], [2.22, 4.14, 1.38], [4.25, 9.38, 1.36], [5.29, 1.05, 2.79]]}}, "density": {"method": "It's an input.", "g_per_cm3": 2.52}, "pressure": {"method": "The static pressure at that density, in r²SCAN+rVV10 by our DFT code.", "known_error": "It was within 1.5 GPa of VASP's in 19 films. It depends on the quench, and isn't a prediction of a deposited film's stress.", "gpa": 0.5}, "thermal_conductivity": {"method": "Calculated by the harmonic theory of Allen and Feldman, in r²SCAN+rVV10 without spin, by our plane-wave PAW DFT code. That relaxed the cell's atoms again at its volume, to 0.003 eV/Å, and found its force constants by perturbation theory, at 500 eV and the k-point (¼, ¼, ¼). They were interpolated to 4×4×4 wavevectors, with the long-ranged forces of the Born charges. A mode's diffusivity sums its couplings to the others by the heat flux, and we gave that sum's delta function a Gaussian's standard deviation of 1.8 meV, which is four spacings of the lower half of the modes. The modes have Bose–Einstein statistics, and the structure is frozen at every temperature. Anharmonicity, the long free paths of sound waves, any electrons' heat and a film's interfaces are left out.", "known_error": "It failed its check, and can read far too low. For 17 films of silicon nitride, silicon and carbon at room temperature, it gave a median 0.7 of the measured value, and 0.4 to 1.0 for eight in ten. It told them apart no better than one constant does. Hydrogenated silicon came out at a third of the measured value, and a bulk diamond-like carbon at under a tenth. Three carbon films read 0.8 to 1.5 at room temperature, and 0.4 to 0.9 at 100 K.", "at_300_k_w_per_m_k": 1.02, "along_x_y_and_z_at_300_k_w_per_m_k": [1.09, 0.947, 1.03], "by_temperature_w_per_m_k": {"100 K": 0.402, "150 K": 0.625, "200 K": 0.794, "250 K": 0.922, "300 K": 1.02, "400 K": 1.16, "500 K": 1.24, "600 K": 1.29}}, "dielectric_response": {"method": "Perturbation theory in r²SCAN+rVV10 by our DFT code, on a shifted 2×2×2 mesh, with the ions' part from the harmonic modes at Γ. One soft mode can dominate that part in a cell.", "known_error": "These weren't checked against measurements, and defect levels in a quenched cell's gap can inflate them. In 16 cells the electronic constant was a median 7% above that of a method in VASP, and the static one 11%.", "electronic_dielectric_constant": 4.05, "static_dielectric_constant": 7.51, "mean_born_charges_e": {"H": -0.06, "N": -2.32, "Si": 2.97}}, "run_times": ["r²SCAN+rVV10 relaxation, perturbation theory with a field and Allen–Feldman sums in our DFT code (129 atoms): 840 s on 16 vCPUs (AMD EPYC)."]}